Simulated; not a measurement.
{"formula": "Ba2SrAs2", "space_group": "P2_1/c", "property": "electric field gradients and quadrupole couplings", "method": {"name": "r²SCAN+rVV10", "program": "dft", "known_error": "In our tests on 74 crystals, 83 quadrupole couplings of various elements lay typically 10% from the measured ones, and within 25% four times in five, though small ones can be far off."}, "notes": ["The gradients are for atoms at rest. Vzz is the tensor's principal value of largest size. A coupling is the size of eQVzz/h, for the isotope's tabulated quadrupole moment Q (Stone, IAEA, INDC(NDS)-0833, 2021). A site's number counts its element's sites in the structure's order.", "The remaining notes are on the crystal's structure and ground state.", "The gap in r²SCAN+rVV10 is typically 20 to 30% too narrow, by our tests."], "caution": "Some of these results are doubtful; see the notes after them.", "values": {"sites": {"Ba1": {"Vzz_1e21_V_per_m2": 8.55, "asymmetry": 0.45, "isotope": "137Ba", "quadrupole_coupling_size_MHz": 48.8, "highest_NQR_line_MHz": 25.2}, "Ba2": {"Vzz_1e21_V_per_m2": 10.2, "asymmetry": 0.98, "isotope": "137Ba", "quadrupole_coupling_size_MHz": 58.4, "highest_NQR_line_MHz": 33.5}, "Sr": {"Vzz_1e21_V_per_m2": 4.8, "asymmetry": 0.53, "isotope": "87Sr", "quadrupole_coupling_size_MHz": 35.4, "highest_NQR_line_MHz": 5.77}, "As1": {"Vzz_1e21_V_per_m2": -1.11, "asymmetry": 0.63, "Vzz_axis": "at 30° to its shortest bond (to Sr)", "isotope": "75As", "quadrupole_coupling_size_MHz": 8.35, "highest_NQR_line_MHz": 4.45}, "As2": {"Vzz_1e21_V_per_m2": 5.21, "asymmetry": 0.5, "Vzz_axis": "at 63° to its shortest bond (to Sr)", "isotope": "75As", "quadrupole_coupling_size_MHz": 39.2, "highest_NQR_line_MHz": 20.4}}}, "structure": {"cell": {"a": 10.569, "b": 8.391, "c": 8.432, "beta": 84.67}, "sites": [["Ba", "4e", 0.0725, 0.2246, 0.4692], ["Ba", "4e", 0.3047, 0.6908, 0.5372], ["Sr", "4e", 0.3799, 0.1133, 0.6658], ["As", "4e", 0.1257, 0.5596, 0.2636], ["As", "4e", 0.372, 0.0625, 0.3067]], "relaxed_in": "r²SCAN+rVV10", "starting_structure": "a calculated one from the Alexandria database"}, "ground_state": {"method": "r²SCAN+rVV10", "program": "dft", "energy_above_hull_meV_per_atom": 38, "magnetic_order": "none"}, "notes_on_the_results": {"notes": ["By Löwdin's projections, As1's p orbital along the axis of Vzz holds 1.37 electrons, and the two across it 1.35 each on average; As2's p orbital along the axis of Vzz holds 1.33 electrons, and the two across it 1.37 each on average. These counts move charge from anions to cations, so they compare only between sites with like neighbours, and to about 0.03 electron. In our tests an imbalance of under 0.2 electron followed the gradient poorly.", "Where the asymmetry is near 1, Vzz's sign and axis say little.", "The remaining notes are on the crystal's structure and ground state.", "The crystal's relaxation moved far from the starting structure."]}, "run_times": {"this_property": ["r²SCAN+rVV10 single point with electric field gradients (20 atoms, 60 k-points): 20 s on 16 vCPUs (AMD EPYC).", "r²SCAN+rVV10 single point (20 atoms, 60 k-points): 28 s on 16 vCPUs (AMD EPYC).", "Together these used 13 vCPU-minutes."]}}